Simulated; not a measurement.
{"formula": "GeS2", "space_group": "P2_1/c", "property": "point defect", "of": {"defect": "N on S's site", "site": ["S", "4e", 0.0731, 0.1691, 0.5998]}, "method": {"name": "HSE06 supercell at one k-point, with the atoms held where r²SCAN+rVV10 left them after a search in PBEsol, and corrected for its size", "program": "VASP 6.6.1, with our DFT code for the band gap and the permittivities, and pydefect 0.10.1 for the correction", "known_error": "Only two deep acceptors' levels were checked, which were 0.06 and 0.13 eV deeper than measured."}, "notes": ["Only the nearest neighbours are listed, so longer bonds may be left out.", "The remaining notes are on the crystal's structure and ground state.", "A real form can lie above another if it is made at high pressure or temperature. DFT can also misrank two forms, as r²SCAN puts rutile above anatase, and hcp Co above bcc.", "The gap in r²SCAN+rVV10 is typically 20 to 30% too narrow, by our tests."], "caution": "Some of these results are doubtful; see the notes after them.", "structure": {"cell": {"a": 6.719, "b": 16.122, "c": 11.445, "beta": 90.79}, "sites": [["Ge", "4e", 0.1576, 0.1527, 0.279], ["Ge", "4e", 0.1734, 0.6925, 0.7761], ["Ge", "4e", 0.329, 0.1516, 0.7208], ["Ge", "4e", 0.3399, 0.5026, 0.7045], ["S", "4e", 0.0731, 0.1691, 0.5998], ["S", "4e", 0.1686, 0.6772, 0.2133], ["S", "4e", 0.1763, 0.6091, 0.622], ["S", "4e", 0.2213, 0.0364, 0.3779], ["S", "4e", 0.2727, 0.1129, 0.1053], ["S", "4e", 0.3293, 0.2442, 0.8633], ["S", "4e", 0.3332, 0.0257, 0.8006], ["S", "4e", 0.4202, 0.6677, 0.9019]], "relaxed_in": "r²SCAN+rVV10", "starting_structure": "a measured one from the Crystallography Open Database"}, "values": {"host_band_gap_eV": 3.47, "stable_charges": null, "transition_levels": [{"charges": "+3/0", "above_valence_band_eV": null, "below_conduction_band_eV": null}, {"charges": "0/-1", "above_valence_band_eV": 1.42, "below_conduction_band_eV": 2.05}]}, "ground_state": {"method": "r²SCAN+rVV10", "program": "our DFT code", "energy_above_hull_meV_per_atom": 8, "magnetic_order": "none"}, "notes_on_the_results": {"notes": ["Charges from +3 to −1 were calculated, in a supercell of 96 atoms whose images lie 13.2 Å apart. There, at one mean-value k-point, away from Γ, VASP relaxed 20 defect structures with PBEsol, and then, with r²SCAN+rVV10, the best at each charge that the defect held. A relaxation stops, often at its first step in the second functional, once it is predicted to gain under 4 meV more in the first or 8 meV in the second, and that gain is counted. One that runs out of steps may have up to 50 meV left. The size correction (after Kumagai and Oba) uses a static permittivity of 4.2 to 8.0 by axis. Of three sites it is on the one that is lowest at a charge of −1, by 0.20 and 0.71 eV in PBEsol. Its other charges were started only there, and on another site its levels may differ. Of the eight sites that S has, only three were calculated.", "VASP then ran HSE06 on five of the defect's structures and on the perfect cell, with the atoms held. Those are the states that were stable in r²SCAN or might become so, and the hybrid hasn't tested any other charge. The valence-band top is the perfect cell's highest level, moved by r²SCAN's step from its k-point to the true top, and the gap of 3.5 eV is HSE06's by our DFT code.", "The study in r²SCAN has these doubts. The closed shell at a charge of +1 came out unstable beside a stable open one, from whose structure it wasn't started. So a lower form or spin of it may have been missed, and its energy and levels aren't settled. The hybrid ran only on its structures, so a level beside a charge of +1 isn't settled here either.", "As the Fermi level rises through the gap, the defect's charge seems to go from +3 to 0, then −1. (+3/0) isn't settled, and came out 0.49 eV above the valence-band top and 2.98 eV below the conduction-band bottom. It takes more than one electron at once (negative U), and there the charge +2 lies 0.60 eV higher and +1 lies 1.27 eV higher. (0/−1) lies 1.42 eV above the valence-band top and 2.05 eV below the conduction-band bottom.", "Counting from the valence-band top, the study from r²SCAN+rVV10's energies, in the same gap, has (+3/0) at 0.37 eV; (0/−1) at 1.36 eV. Not all of that study's levels are settled.", "At a charge of −1, it has 2 Ge at 1.80 Å, where S had 2 Ge at 2.22 Å, and lies 0.3 Å off the site. At a charge of 0, with one unpaired electron and 82% of the atoms' spin on one N, it has 2 Ge at 1.87 Å, where S had 2 Ge at 2.22 Å, and lies 0.4 Å off the site. At a charge of +3, it has 1 S at 1.63 Å and 2 Ge at 1.89 Å, where S had 2 Ge at 2.22 Å, and lies 1.1 Å off the site, and one S atom has moved 2.4 Å towards the defect's site.", "HSE06 often makes so wide a gap too narrow, by a few tenths of an eV or, in the widest, by over 2 eV, so levels may lie further from one edge or both than is given, and one just inside the true gap may be missed.", "The remaining notes are on the crystal's structure and ground state.", "The crystal lies 8 meV per atom above another structure of this formula, a measured one (COD 1528803) in space group I-42d, whose strongest bonds, judged by their lengths, form a three-dimensional network."]}, "run_times": {"this_property": ["Our DFT code, r²SCAN single point, 2 runs (48 atoms): 10 s (8 k-points) and 20 s (36 k-points) on 16 vCPUs (AMD EPYC).", "Our DFT code, r²SCAN single point with band energies, 3 runs (48 atoms): from 15 s (8 k-points, bands at 15 k-points) to 27 s (8 k-points, bands at 37 k-points) on 16 vCPUs (AMD EPYC), summing to 63 s.", "Our DFT code, HSE06 single point with band energies (48 atoms, 4 k-points, bands at 2 k-points): 3.3 min on 32 vCPUs (AMD EPYC).", "Our DFT code, r²SCAN DFPT Γ-point phonons, permittivity and Born charges with their ground state (48 atoms, 16 k-points, 16-point k-mesh for the density and further k-points of its own for the field's response): 8.4 min on 16 vCPUs (AMD EPYC).", "pydefect, finite-size charge corrections, 25 runs: 2 to 4 s each on 4 vCPUs (Intel Xeon), summing to 56 s.", "Its runs, timed or not, include those on the perfect crystal, and the semilocal search for the defect's structures."]}}